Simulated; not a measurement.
{"material": "SnSe₂ on HfSSe", "family": "stacked monolayers of unlike semiconductors", "design": {"first": "HfSSe", "second": "SnSe2"}, "what": "The band offsets of one monolayer on another. The barrier for an electron is the second sheet's conduction edge less the first's, and for a hole the first's valence edge less the second's. Where a sheet's two faces are of different elements, the one named last faces the other sheet. A polar sheet's free structure may be given either way up. No sheet's stability was tested. Structures are Cartesian, in Å.", "method": "Each free sheet is relaxed in r²SCAN+rVV10 within its structure type, after a rough relaxation in PBEsol. Its band edges against the vacuum are HSE06's, with r²SCAN's shift by spin–orbit coupling. A slightly strained common cell, relaxed in r²SCAN+rVV10, adds the dipole that joining makes. It stands for a twisted or incommensurate stack, on which the spacing and binding depend. The sheets' mixing of states and screening of each other are left out, as are excitons, and an alloy is one ordered cell. All is in VASP, without spin polarisation.", "check_against_measurements": {"summary": "No barrier for electrons was scored against a measurement in this family. Five between dichalcogenides of Mo, W or Pt were missed by 0.07 eV on average (Baranowski 2017, Li 2021, Catanzaro 2023, Zhao 2024, Zhang 2025). The one that was found for another sheet, from MoS₂ into BN, is converted from two measurements for holes that disagree (Xing 2020, Huberich 2026), and the calculation is 1.3 eV under their mean. The barrier for holes failed its check, mostly through doubtful measurements that it missed by up to 2.8 eV, as from WSe₂ into SnS₂ (Zribi 2019). It was 0.4 to 0.5 eV too small into BN from three dichalcogenides (Ulstrup 2019, Sushko 2020, Magorrian 2022), and 0.4 too large from MoSe₂ into PbI₂ (Xiao 2020). From WS₂ into GaS it is 0.97 eV, against 0.58 for stoichiometric GaS and 0.92 for a sulphur-poor film (Lu 2021). The least change below is a guess from those misses. No binding energy was checked.", "properties": {"barrier for electrons": {"bar": "unchecked", "least_change_taken_as_resolved": "0.6 eV"}}, "failed": {"barrier for holes": "an error in a change of 1.12 eV, against a bar of 0.35 and 1.07 for predicting no change, mostly through three doubtful measurements among nine"}}, "caution": "Some of these results are doubtful; see the notes after them.", "first": {"name": "HfSSe", "formula": "HfSeS", "structure_type": "octahedra, like CdI₂", "edges_against_the_facing_vacuum_eV": {"r2SCAN": {"valence": -6.143, "conduction": -4.984}, "HSE06": {"valence": -6.394, "conduction": -4.838}, "HSE06_with_spin_orbit_shift": {"valence": -6.246, "conduction": -4.835}}, "edges_in_this_cell's_zone": ["Γ", "M"], "gap_eV": 1.411, "least_direct_gap_eV": 2.289, "vacuum_rise_from_far_to_facing_side_eV": 0.069, "before_relaxing": {"symbols": ["S", "Hf", "Se"], "cell": [[3.6465, 0.0, 0.0], [-1.82325, 3.157962, 0.0], [0.0, 0.0, 17.129279]], "positions": [[-0.0, 2.105308, 7.0], [0.0, 0.0, 8.438812], [1.82325, 1.052654, 10.129279]]}, "relaxed": {"symbols": ["S", "Hf", "Se"], "cell": [[3.689182, 0.0, 0.0], [-1.844591, 3.194925, 0.0], [0.0, 0.0, 16.992775]], "positions": [[-0.0, 2.12995, 7.0], [-0.0, 0.0, 8.385896], [1.844591, 1.064975, 9.992775]]}}, "second": {"name": "SnSe2", "formula": "SnSe2", "structure_type": "octahedra, like CdI₂", "edges_against_the_facing_vacuum_eV": {"r2SCAN": {"valence": -6.34, "conduction": -5.214}, "HSE06": {"valence": -6.574, "conduction": -5.08}, "HSE06_with_spin_orbit_shift": {"valence": -6.52, "conduction": -5.068}}, "edges_in_this_cell's_zone": ["Γ", "M"], "gap_eV": 1.452, "least_direct_gap_eV": 1.83, "vacuum_rise_from_far_to_facing_side_eV": -0.0, "before_relaxing": {"symbols": ["Se", "Sn", "Se"], "cell": [[3.7037, 0.0, 0.0], [-1.85185, 3.207498, 0.0], [0.0, 0.0, 16.922763]], "positions": [[-0.0, 2.138332, 7.0], [0.0, 0.0, 8.461381], [1.85185, 1.069166, 9.922763]]}, "relaxed": {"symbols": ["Se", "Sn", "Se"], "cell": [[3.819432, 0.0, 0.0], [-1.909716, 3.307725, 0.0], [0.0, 0.0, 17.158352]], "positions": [[-0.0, 2.20515, 7.0], [-0.0, 0.0, 8.579176], [1.909716, 1.102575, 10.158352]]}}, "alignment": "type II, with electrons in SnSe₂ and holes in HfSSe, 1.14 eV apart", "barriers_from_first_into_second_eV": {"electron": -0.274, "hole": 0.315}, "stack": {"principal_strains": [[-0.0027, -0.0027], [0.0027, 0.0027]], "spacing_A": 3.493, "rigid_binding_meV_per_A2": 13.29, "rise_of_second_sheet_by_the_dipole_eV": -0.041, "before_relaxing": {"symbols": ["S", "Hf", "Se", "S", "Hf", "Se", "S", "Hf", "Se", "S", "Hf", "Se", "S", "Hf", "Se", "S", "Hf", "Se", "S", "Hf", "Se", "S", "Hf", "Se", "S", "Hf", "Se", "S", "Hf", "Se", "S", "Hf", "Se", "S", "Hf", "Se", "S", "Hf", "Se", "Se", "Sn", "Se", "Se", "Sn", "Se", "Se", "Sn", "Se", "Se", "Sn", "Se", "Se", "Sn", "Se", "Se", "Sn", "Se", "Se", "Sn", "Se", "Se", "Sn", "Se", "Se", "Sn", "Se", "Se", "Sn", "Se", "Se", "Sn", "Se", "Se", "Sn", "Se"], "cell": [[13.266264, 0.0, 0.0], [6.633133, 11.488922, 0.0], [0.0, 0.0, 23.427127]], "positions": [[11.735542, 9.13222, 7.0], [10.204819, 10.605159, 8.385896], [9.694578, 8.543044, 9.992775], [15.307229, 8.248457, 7.0], [13.776506, 9.721395, 8.385896], [13.266265, 7.659281, 9.992775], [5.612651, 7.364693, 7.0], [17.348192, 8.837632, 8.385896], [16.837951, 6.775518, 9.992775], [9.184337, 6.48093, 7.0], [7.653615, 7.953869, 8.385896], [7.143373, 5.891755, 9.992775], [12.756024, 5.597167, 7.0], [11.225301, 7.070106, 8.385896], [10.71506, 5.007992, 9.992775], [3.061446, 4.713404, 7.0], [14.796988, 6.186343, 8.385896], [14.286746, 4.124228, 9.992775], [6.633132, 3.829641, 7.0], [5.10241, 5.302579, 8.385896], [4.592169, 3.240465, 9.992775], [10.204819, 2.945877, 7.0], [8.674096, 4.418816, 8.385896], [8.163855, 2.356702, 9.992775], [13.776505, 2.062114, 7.0], [12.245783, 3.535053, 8.385896], [11.735542, 1.472939, 9.992775], [4.081928, 1.178351, 7.0], [2.551205, 2.65129, 8.385896], [2.040964, 0.589175, 9.992775], [7.653614, 0.294588, 7.0], [6.122891, 1.767526, 8.385896], [12.245783, 11.194334, 9.992775], [17.858433, 10.899746, 7.0], [9.694578, 0.883763, 8.385896], [15.81747, 10.310571, 9.992775], [8.163856, 10.015983, 7.0], [0.0, 0.0, 8.385896], [6.122892, 9.426808, 9.992775], [4.732089, 7.829281, 16.427127], [16.892831, 9.744101, 14.847951], [15.787309, 7.829281, 13.268775], [11.365221, 7.829281, 16.427127], [10.259699, 9.744101, 14.847951], [9.154177, 7.829281, 13.268775], [14.681787, 5.914461, 16.427127], [13.576265, 7.829281, 14.847951], [12.470743, 5.914461, 13.268775], [8.048655, 5.914461, 16.427127], [6.943133, 7.829281, 14.847951], [5.837611, 5.914461, 13.268775], [11.365221, 3.999641, 16.427127], [10.259699, 5.914461, 14.847951], [9.154176, 3.999641, 13.268775], [1.415522, 2.08482, 16.427127], [13.576265, 3.999641, 14.847951], [12.470742, 2.08482, 13.268775], [4.732088, 3.999641, 16.427127], [3.626566, 5.914461, 14.847951], [2.521044, 3.999641, 13.268775], [8.048654, 2.08482, 16.427127], [6.943132, 3.999641, 14.847951], [5.83761, 2.08482, 13.268775], [11.36522, 0.17, 16.427127], [10.259698, 2.08482, 14.847951], [9.154176, 0.17, 13.268775], [4.732088, 0.17, 16.427127], [3.626566, 2.08482, 14.847951], [2.521044, 0.17, 13.268775], [14.681787, 9.744101, 16.427127], [6.943132, 0.17, 14.847951], [12.470743, 9.744101, 13.268775], [8.048655, 9.744101, 16.427127], [0.31, 0.17, 14.847951], [5.837611, 9.744101, 13.268775]]}, "relaxed": {"symbols": ["S", "Hf", "Se", "S", "Hf", "Se", "S", "Hf", "Se", "S", "Hf", "Se", "S", "Hf", "Se", "S", "Hf", "Se", "S", "Hf", "Se", "S", "Hf", "Se", "S", "Hf", "Se", "S", "Hf", "Se", "S", "Hf", "Se", "S", "Hf", "Se", "S", "Hf", "Se", "Se", "Sn", "Se", "Se", "Sn", "Se", "Se", "Sn", "Se", "Se", "Sn", "Se", "Se", "Sn", "Se", "Se", "Sn", "Se", "Se", "Sn", "Se", "Se", "Sn", "Se", "Se", "Sn", "Se", "Se", "Sn", "Se", "Se", "Sn", "Se", "Se", "Sn", "Se"], "cell": [[13.266264, 0.0, 0.0], [6.633133, 11.488922, 0.0], [0.0, 0.0, 23.650329]], "positions": [[11.73626, 9.131934, 7.001015], [10.204411, 10.605, 8.389802], [9.696514, 8.545739, 9.997061], [15.306784, 8.248377, 7.001049], [13.776078, 9.720979, 8.391117], [13.266863, 7.659921, 10.005566], [5.61385, 7.362192, 7.0], [17.348237, 8.837793, 8.390251], [16.839912, 6.773464, 10.002784], [9.184977, 6.480415, 7.001099], [7.65367, 7.954073, 8.389641], [7.14654, 5.891516, 10.000988], [12.756696, 5.597626, 7.001075], [11.225437, 7.069908, 8.391301], [10.71486, 5.008175, 10.004254], [3.061548, 4.713381, 7.001157], [14.796993, 6.186548, 8.391886], [14.284663, 4.124111, 10.003539], [6.63327, 3.829409, 7.001282], [5.10251, 5.303168, 8.390338], [4.591667, 3.241554, 10.003802], [10.202595, 2.945892, 7.000364], [8.674428, 4.418728, 8.390104], [8.163359, 2.355914, 10.004937], [13.775777, 2.062749, 7.000636], [12.246319, 3.534805, 8.39062], [11.732429, 1.470628, 9.996976], [4.082849, 1.180608, 7.000215], [2.551168, 2.651413, 8.390207], [2.038792, 0.591505, 9.99315], [7.653334, 0.294856, 7.001382], [6.122589, 1.767596, 8.389957], [12.245306, 11.197182, 10.002556], [17.857714, 10.899421, 7.000642], [9.694754, 0.883441, 8.389776], [15.817502, 10.308292, 10.002056], [8.16419, 10.016035, 7.000419], [0.000155, -0.000178, 8.389654], [6.124686, 9.42471, 9.991124], [4.73216, 7.829799, 16.649509], [16.891797, 9.743953, 15.073519], [15.784989, 7.831846, 13.492125], [11.364706, 7.829589, 16.649004], [10.260105, 9.744841, 15.073917], [9.150432, 7.825848, 13.496833], [14.682412, 5.914515, 16.648566], [13.576115, 7.829625, 15.071415], [12.471262, 5.914022, 13.49079], [8.048332, 5.913841, 16.649923], [6.943749, 7.828208, 15.074723], [5.833061, 5.914822, 13.493505], [11.364692, 3.998967, 16.649631], [10.259864, 5.913469, 15.073235], [9.153087, 4.000131, 13.49146], [1.41623, 2.085038, 16.649598], [13.575664, 3.999663, 15.072111], [12.474988, 2.088184, 13.496157], [4.733047, 3.998779, 16.650072], [3.627639, 5.913936, 15.072869], [2.523116, 3.998957, 13.492394], [8.048386, 2.08559, 16.650112], [6.943457, 3.99911, 15.073051], [5.838775, 2.083189, 13.491458], [11.36511, 0.170883, 16.649961], [10.258175, 2.084544, 15.07356], [9.154943, 0.173793, 13.493063], [4.732971, 0.170492, 16.649873], [3.627323, 2.085929, 15.073681], [2.524381, 0.166307, 13.499166], [14.681733, 9.744717, 16.649517], [6.94301, 0.170979, 15.073544], [12.470743, 9.740563, 13.492483], [8.048604, 9.743543, 16.650329], [0.309798, 0.170192, 15.075873], [5.834964, 9.746593, 13.50064]]}}, "notes_on_the_results": {"warnings": ["One barrier is too near zero for this method to settle the type of alignment."]}, "run_times": ["r²SCAN+rVV10 relaxation of a free sheet in VASP, on 9×9 k-points (3 atoms): 1,118 s on 16 vCPUs (AMD EPYC).", "r²SCAN and HSE06 bands of a free sheet in VASP, on 12×12 k-points, 2 runs (3 atoms): 139 to 145 s each on 16 vCPUs (Intel Xeon).", "r²SCAN bands of a free sheet with spin–orbit coupling in VASP, on 24×24 k-points, 2 runs (3 atoms): 206 to 318 s each on 16 vCPUs (AMD EPYC, Intel Xeon).", "r²SCAN+rVV10 relaxation of a free sheet in VASP, on 8×8 k-points (3 atoms): 211 s on 16 vCPUs (AMD EPYC).", "r²SCAN+rVV10 search for the stack's spacing in VASP, on 2×2 k-points (75 atoms): 1,746 s on 60 vCPUs (AMD EPYC).", "r²SCAN+rVV10 relaxation of the stack in VASP, on 2×2 k-points (75 atoms): 1,479 s on 60 vCPUs (AMD EPYC).", "r²SCAN+rVV10 energy and dipole of the stack in VASP, on 2×2 k-points (75 atoms): 1,325 s on 60 vCPUs (AMD EPYC).", "r²SCAN+rVV10 energy and dipole of the stack's lower sheet in VASP, on 2×2 k-points (39 atoms): 631 s on 60 vCPUs (AMD EPYC).", "r²SCAN+rVV10 energy and dipole of the stack's upper sheet in VASP, on 2×2 k-points (36 atoms): 379 s on 60 vCPUs (AMD EPYC)."]}